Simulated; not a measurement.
{"formula": "PuMoB4", "space_group": "Pbam", "property": "electric field gradients and quadrupole couplings", "method": {"name": "r²SCAN", "program": "dft", "known_error": "In our tests on 74 crystals, none a known magnet or with a U, 83 quadrupole couplings lay typically 10% from the measured ones, but small ones can be far off, and in four salts with nearly degenerate d orbitals Fe's Mössbauer splittings were mostly 1.6 to 3 times too large."}, "notes": ["The gradients are for atoms at rest. Vzz is the tensor's principal value of largest size. A coupling is the size of eQVzz/h, for the isotope's tabulated quadrupole moment Q (Stone, IAEA, INDC(NDS)-0833, 2021). A site's number counts its element's sites in the structure's order.", "Spin–orbit coupling is left out, which can move the gradients at and beside Pu. In our tests it moved some heavy elements' by next to nothing, and Bi's in Bi₂Se₃ by over half.", "The gradients are those of the magnetic state, whose order, uneven filling of the orbitals or slight distortion can give a site a gradient or an asymmetry that the structure's symmetry forbids. Where it makes a site's atoms differ, the largest is given. An NQR line leaves out the hyperfine field of that order, which would split it.", "The remaining notes are on the crystal's structure and ground state.", "A partly filled 5f shell has several states in r²SCAN, and a calculation can end in one that is up to 0.1 eV per atom above the lowest, with another gap and another ranking of the magnetic orders. In our tests, r²SCAN's volumes for metals with moments on plutonium ran from 6% too small to 10% too large.", "The ground state's moments on plutonium are the spins alone, without the orbital moments that spin–orbit coupling brings. The real moments on plutonium, and their order, may be quite different, and in many such metals they vanish.", "DFT can miss strong correlation in the 5f bands of plutonium, so the real states at the Fermi level may be quite different.", "r²SCAN can give a metal moments that are too large, or that the real one lacks, and can choose the wrong order."], "caution": "Some of these results are doubtful; see the notes after them.", "values": {"sites": {"Pu": {"Vzz_1e21_V_per_m2": null}, "Mo": {"Vzz_1e21_V_per_m2": -3.61, "asymmetry": 0.39, "isotope": "95Mo", "quadrupole_coupling_size_MHz": 1.92, "highest_NQR_line_MHz": 0.56}, "B1": {"Vzz_1e21_V_per_m2": -0.5, "asymmetry": 0.48, "Vzz_axis": "at 30° to its shortest bond (to B)", "isotope": "11B", "quadrupole_coupling_size_MHz": 0.493, "highest_NQR_line_MHz": 0.256}, "B2": {"Vzz_1e21_V_per_m2": 0.27, "asymmetry": 0.78, "Vzz_axis": "along c", "isotope": "11B", "quadrupole_coupling_size_MHz": 0.267, "highest_NQR_line_MHz": 0.147}, "B3": {"Vzz_1e21_V_per_m2": -0.59, "asymmetry": 0.28, "Vzz_axis": "at 12° to its shortest bond (to B)", "isotope": "11B", "quadrupole_coupling_size_MHz": 0.577, "highest_NQR_line_MHz": 0.292}, "B4": {"Vzz_1e21_V_per_m2": 0.58, "asymmetry": 0.16, "Vzz_axis": "at 90° to its shortest bond (to B)", "isotope": "11B", "quadrupole_coupling_size_MHz": 0.574, "highest_NQR_line_MHz": 0.288}}}, "structure": {"cell": {"a": 6.042, "b": 11.661, "c": 3.646}, "sites": [["Pu", "4g", 0.1223, 0.1509, 0], ["Mo", "4g", 0.1311, 0.4158, 0], ["B", "4h", 0.025, 0.6924, 0.5], ["B", "4h", 0.114, 0.5474, 0.5], ["B", "4h", 0.1343, 0.9687, 0.5], ["B", "4h", 0.2137, 0.814, 0.5]], "relaxed_in": "r²SCAN", "starting_structure": "a calculated one from the Materials Project"}, "ground_state": {"method": "r²SCAN", "program": "dft", "energy_above_hull_meV_per_atom": 4, "magnetic_order": "antiferromagnetic"}, "notes_on_the_results": {"notes": ["In 10²¹ V/m², Vzz comes out as −6.93 (asymmetry 0.09) at Pu. That isn't given as a value, since the f shell may be partly filled, and this calculation can't be relied on for which of its orbitals are filled.", "By Löwdin's projections, B1's p orbital along the axis of Vzz holds 0.84 electrons, and the two across it 0.81 each on average; B3's p orbital along the axis of Vzz holds 0.85 electrons, and the two across it 0.81 each on average; B4's p orbital along the axis of Vzz holds 0.75 electrons, and the two across it 0.85 each on average. These counts move charge from anions to cations, so they compare only between sites with like neighbours, and to about 0.03 electron. In our tests an imbalance of under 0.2 electron followed the gradient poorly.", "At Mo, a coarser mesh of k-points may change the gradient by up to a quarter, or by 0.04 × 10²¹ V/m² where it is small."]}, "run_times": {"this_property": ["r²SCAN single point with electric field gradients (24 atoms, 728 k-points, spin-polarised): 7.2 min on 32 vCPUs (AMD EPYC).", "r²SCAN single point with electric field gradients (24 atoms, 360 k-points, spin-polarised): 11 min on 16 vCPUs (AMD EPYC).", "r²SCAN single point (24 atoms, 360 k-points, spin-polarised): 6.9 min on 16 vCPUs (AMD EPYC).", "Together these used 8.7 vCPU-hours."]}}